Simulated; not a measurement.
{"formula": "YTiIr2Al", "space_group": "I-4m2", "property": "electric field gradients and quadrupole couplings", "method": {"name": "r²SCAN", "program": "dft", "known_error": "These runs use's own PAW data, which differ from the ground state's."}, "notes": ["The gradients are for atoms at rest. Vzz is the tensor's principal value of largest size. A coupling is the size of eQVzz/h, for the isotope's tabulated quadrupole moment Q (Stone, IAEA, INDC(NDS)-0833, 2021).", "Spin–orbit coupling is left out, which can move the gradients at and beside Ir. In our tests it moved some heavy elements' by next to nothing, and Bi's in Bi₂Se₃ by over half."], "caution": "Some of these results are doubtful; see the notes after them.", "values": {"sites": {"Y": {"Vzz_1e21_V_per_m2": 6.65, "asymmetry": 0.0}, "Ti": {"Vzz_1e21_V_per_m2": 1.1, "asymmetry": 0.0, "isotope": "49Ti", "quadrupole_coupling_size_MHz": 6.56, "highest_NQR_line_MHz": 1.41}, "Ir": {"Vzz_1e21_V_per_m2": -30.5, "asymmetry": 0.63, "Vzz_axis": "along c (towards a neighbouring Ir)", "isotope": "191Ir", "quadrupole_coupling_size_MHz": 602, "highest_NQR_line_MHz": 320}, "Al": {"Vzz_1e21_V_per_m2": 0.38, "asymmetry": 0.0, "isotope": "27Al", "quadrupole_coupling_size_MHz": 1.34, "highest_NQR_line_MHz": 0.401}}}, "structure": {"cell": {"a": 4.021, "c": 11.392}, "sites": [["Y", "2a", 0, 0, 0], ["Ti", "2c", 0, 0.5, 0.25], ["Ir", "4e", 0, 0, 0.3852], ["Al", "2d", 0, 0.5, 0.75]], "relaxed_in": "r²SCAN", "starting_structure": "a calculated one from the Alexandria database"}, "ground_state": {"method": "r²SCAN", "program": "dft", "energy_above_hull_meV_per_atom": 25, "magnetic_order": "none"}, "notes_on_the_results": {"notes": ["By Löwdin's projections in the DFT code, Ir's d orbitals hold 8.12 electrons, and dxy + dx²−y² − (dxz + dyz)/2 − dz² is +0.13, with z along the axis of Vzz. These counts move charge from anions to cations, so they compare only between sites with like neighbours, and to about 0.03 electron. A positive imbalance makes Vzz more positive, but uneven p orbitals, which aren't counted, often outweigh it.", "The gradient at Ir is less sure than the known error says.", "At Y, Ti and Al, a coarser mesh of k-points may change the gradient by up to a quarter, or by 0.04 × 10²¹ V/m² where it is small."]}, "run_times": {"this_property": ["r²SCAN single point with electric field gradients (5 atoms, 4,000 k-points): 74 s on 4 vCPUs (Intel Xeon).", "r²SCAN single point with electric field gradients on a coarser k-mesh as a check (5 atoms, 2,048 k-points): 22 s on 4 vCPUs (Intel Xeon).", "r²SCAN single point (5 atoms, 864 k-points): 15 s on 4 vCPUs (AMD EPYC).", "Together these used 7.4 vCPU-minutes."]}}